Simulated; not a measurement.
{"formula": "WSb2S", "space_group": "C2/m", "property": "plasma frequency and Fermi velocity", "method": {"name": "r²SCAN", "program": "The DFT code and BoltzTraP2 26.3.1", "known_error": "In our tests on 28 metals, its plasma frequencies missed the measured ones by 13% in the median and were mostly too high, most of all in the magnets Fe and FeSn, at 1.7 and 2.6 times the measured."}, "notes": ["BoltzTraP2 interpolated the bands from 842 irreducible k-points. The sums over the Fermi surface are at 300 K, without spin–orbit coupling. The plasma frequency is Drude's, unscreened. All electrons are taken to have one mean free path λ, which isn't calculated. Correlations that make electrons heavier are left out."], "structure": {"cell": {"a": 18.462, "b": 3.231, "c": 6.538, "beta": 94.05}, "sites": [["W", "4i", 0.2439, 0, 0.3318], ["Sb", "4i", 0.0224, 0, 0.7962], ["Sb", "4i", 0.1731, 0, 0.925], ["S", "4i", 0.3441, 0, 0.5869]], "relaxed_in": "r²SCAN", "starting_structure": "a calculated one from the Alexandria database"}, "values": {"plasma_frequency_eV": 3.5, "rms_fermi_velocity_1e5_m_per_s": 8.64, "resistivity_times_mean_free_path_1e-16_ohm_m2": 37.0, "lowest_plasma_frequency_eV": 0.79, "highest_plasma_frequency_eV": 5.75, "resistivity_times_mean_free_path_along_best_axis_1e-16_ohm_m2": 14.4, "resistivity_times_mean_free_path_along_worst_axis_1e-16_ohm_m2": 506}, "ground_state": {"method": "r²SCAN", "program": "dft", "energy_above_hull_meV_per_atom": 54, "magnetic_order": "none"}, "notes_on_the_results": {"notes": ["The plasma frequency is 5.75 eV along b, 1.78 at 15° from c and 0.79 at 15° from the normal to the bc plane, with a root mean square of 3.50. On their own k-mesh, these sums have 0.15 states per eV and atom at the Fermi level.", "The resistivity times λ is 14.4 × 10⁻¹⁶ Ω m² along b, 104 at 15° from c and 506 at 15° from the normal to the bc plane, with a harmonic mean of 37.0."]}, "run_times": {"this_property": ["r²SCAN single point with band energies, 5 runs (8 atoms, 240 k-points): from 9 s (bands at 111 k-points) to 20 s (bands at 842 k-points) on 16 vCPUs (AMD EPYC), summing to 69 s.", "BoltzTraP2, band interpolation and Boltzmann transport, 3 runs (8 atoms, 4 bands): from 3 s (111 irreducible k-points) to 6 s (842 irreducible k-points) on 4 vCPUs (AMD EPYC), summing to 13 s.", "Together these used 19 vCPU-minutes."]}}